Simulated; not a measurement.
{"material": "amorphous Ta₈₅Ga₈Zr₇ oxide", "family": "optical oxide films and glasses", "design": {"base": "Ta", "second": "Ga", "second_percent": 8, "third": "Zr", "third_percent": 7, "fourth": null, "fourth_percent": 0}, "nominal_atomic_percent": {"Ga": 2.36, "O": 70.46, "Ta": 25.11, "Zr": 2.07}, "method": "One cell of this glass, which learned potentials quenched from the melt and DFT then relaxed. One cell's values scatter about the glass's. Springs kept the hot anions from pairing. So fast a quench leaves more disorder than a real glass has, and the composition may really crystallise or unmix. VASP then calculated the cells in r²SCAN+rVV10 at one k-point, without spin. A cell counts as relaxed if no force is over 0.15 eV/Å. A learned potential proposes how the ions follow a strain or a field, and directions in which it slides are pinned. That can leave one cell's modulus a fifth too high. The moduli are Voigt's averages, an upper bound. Neighbours are counted within 1.32 times the cation's usual distance to its three nearest anions, and their means are over the cations. The mean bond length averages each kind of bond's median. The formation energy is from the elements' crystals and molecules, whose runs had their own cutoff and k-meshes, with no correction. The electrons' responses are plain r²SCAN's. The spectrum is of independent electrons on a finer mesh, with the empty bands raised by HSE06's shift. Tauc's line is fitted where α is 30,000 to 200,000 per cm, and no gap is given where it ends well below the cells' lowest transitions. The index is at 633 nm, from ε∞ in a finite field, with that spectrum's dispersion.", "check_against_measurements": {"summary": "Against measurements on dense films and bulk glasses of oxides and oxynitrides, this method's mean error, and its root-mean-square error in a change, were: density 1% low and 5% (45 cases); Young's modulus 18% low and 21% (29 cases); index 1% high and 3% (34 cases); dielectric constant κ 3% low and 37% (76 cases); Tauc gap 13% low and 23% (31 cases, and 1 with no value). Over amorphous materials of all sorts, they were 1% high and 2% for 50 bond lengths, and 1% high and 13% for 53 coordination numbers. No formation energy or thermal conductivity was compared.", "properties": {"density": {"bar": "met", "least_change_taken_as_resolved": "12%"}, "Young's modulus": {"bar": "missed, with an error in a change of 21% (23% among films), against a bar of 11% and 64% for predicting no change", "least_change_taken_as_resolved": "26%"}, "refractive index": {"bar": "missed, with an error in a change of 4.1% among films, against a bar of 3.5% and 19% for predicting no change", "least_change_taken_as_resolved": "7%"}, "dielectric constant κ": {"bar": "missed, with an error in a change of 37% (45% among films), against a bar of 15% and 90% for predicting no change", "least_change_taken_as_resolved": "57%"}, "Tauc gap": {"bar": "missed, with an error in a change of 23%, against a bar of 9% and 39% for predicting no change", "least_change_taken_as_resolved": "26%"}, "mean bond length": {"bar": "missed, with an error in a change of 2.7% among films, against a bar of 2% and 22% for predicting no change", "least_change_taken_as_resolved": "4%"}, "mean coordination number": {"bar": "missed, with an error in a change of 13% (15% among films), against a bar of 10% and 69% for predicting no change", "least_change_taken_as_resolved": "17%"}}}, "atoms_in_the_cell": {"Ga": 2, "O": 72, "Ta": 26, "Zr": 2}, "density_g_per_cm3": 6.902, "youngs_modulus_gpa": 72.344, "mean_coordination": 5.233, "mean_bond_length_angstrom": 1.938, "formation_energy_ev_per_atom": -3.006, "static_dielectric_constant": 14.687, "refractive_index": 2.031, "tauc_gap_ev": 4.938, "bulk_modulus_gpa": 42.882, "shear_modulus_gpa": 29.678, "electronic_dielectric_constant": 3.968, "hse06_gap_between_levels_at_gamma_ev": 5.062, "failures": [], "structure_from_the_learned_potential": {"cubic_cell_side_angstrom": 11.479, "positions_angstrom": {"Ga": [[7.305, 1.287, 2.652], [3.288, 2.883, 7.163]], "O": [[4.839, 5.135, 4.176], [1.396, 10.054, 1.216], [7.548, 10.071, 11.472], [8.627, 1.8, 1.506], [2.507, 7.999, 8.039], [9.12, 5.945, 8.062], [1.334, 0.331, 4.476], [0.487, 2.908, 2.246], [3.624, 3.893, 0.045], [3.216, 3.121, 2.769], [10.496, 1.965, 11.472], [5.333, 0.169, 4.542], [1.486, 5.099, 1.388], [1.08, 3.645, 10.951], [7.77, 6.967, 0.652], [8.139, 11.393, 3.558], [5.131, 8.766, 9.941], [10.326, 0.625, 6.904], [0.236, 2.628, 5.473], [6.4, 4.801, 2.193], [10.428, 9.299, 0.092], [2.489, 4.493, 6.115], [4.671, 6.48, 8.73], [4.867, 8.259, 6.399], [0.935, 10.436, 6.94], [2.579, 1.448, 9.398], [2.467, 5.967, 10.143], [1.237, 7.505, 5.957], [2.066, 1.542, 7.002], [5.924, 0.311, 1.877], [6.857, 1.558, 11.251], [4.21, 0.153, 10.955], [9.501, 3.575, 6.717], [9.804, 2.102, 3.774], [8.768, 7.963, 9.949], [6.562, 2.493, 3.766], [5.796, 8.952, 3.874], [8.253, 4.114, 0.298], [8.717, 9.905, 8.046], [10.443, 8.143, 7.082], [8.643, 4.442, 4.013], [8.155, 9.011, 5.184], [2.09, 5.679, 3.889], [0.881, 8.203, 3.251], [0.358, 8.636, 9.312], [3.183, 10.277, 3.257], [8.813, 3.476, 9.431], [11.025, 11.469, 2.253], [10.865, 5.428, 9.961], [1.832, 1.503, 0.475], [8.851, 0.918, 9.594], [5.116, 9.625, 1.106], [4.026, 2.73, 5.401], [3.811, 10.281, 8.191], [0.696, 7.245, 0.594], [6.048, 4.499, 10.398], [3.73, 3.89, 8.604], [2.627, 8.792, 10.834], [10.78, 10.018, 4.402], [7.415, 0.85, 6.745], [0.211, 5.216, 7.4], [11.382, 2.714, 8.869], [6.928, 6.4, 4.772], [6.534, 3.719, 5.874], [11.072, 5.195, 4.671], [8.914, 8.81, 2.243], [7.199, 7.797, 7.264], [6.087, 11.427, 9.371], [4.755, 1.574, 7.56], [0.544, 11.289, 10.237], [3.31, 7.566, 1.787], [5.024, 6.489, 0.035]], "Ta": [[6.521, 8.025, 5.437], [6.799, 4.47, 4.177], [8.608, 2.334, 10.972], [1.001, 5.69, 5.826], [9.077, 9.841, 3.79], [6.025, 11.328, 11.318], [0.906, 5.617, 10.998], [1.717, 6.889, 2.301], [8.872, 7.82, 8.093], [8.685, 8.644, 0.27], [3.357, 4.167, 4.31], [6.835, 5.332, 0.493], [4.267, 4.988, 9.964], [2.22, 3.194, 1.126], [0.901, 1.732, 10.183], [10.151, 4.329, 8.442], [4.299, 8.246, 8.213], [10.122, 3.561, 4.973], [0.754, 8.699, 7.475], [10.563, 1.724, 2.045], [0.773, 9.573, 11.019], [4.974, 10.482, 3.136], [4.233, 0.375, 8.982], [0.666, 0.836, 6.101], [8.774, 0.232, 7.861], [4.264, 8.271, 0.095]], "Zr": [[1.044, 10.27, 3.164], [5.912, 1.759, 5.746]]}}, "structure_relaxed_by_dft": {"cubic_cell_side_angstrom": 11.413, "positions_angstrom": {"Ga": [[7.174, 1.323, 2.628], [3.255, 2.852, 7.125]], "O": [[4.855, 5.166, 4.217], [1.328, 10.125, 1.198], [7.503, 10.036, 0.069], [8.543, 1.891, 1.548], [2.546, 7.905, 7.955], [9.008, 5.91, 7.97], [1.365, 0.458, 4.277], [0.415, 2.81, 2.261], [3.549, 3.871, 0.068], [3.19, 3.124, 2.764], [10.404, 1.887, 0.02], [5.289, 0.15, 4.553], [1.381, 5.07, 1.403], [1.015, 3.619, 10.907], [7.674, 6.955, 0.737], [7.973, 11.302, 3.463], [5.133, 8.704, 9.891], [10.319, 0.651, 6.85], [0.291, 2.642, 5.421], [6.35, 4.721, 2.197], [10.363, 9.255, 0.053], [2.476, 4.463, 6.097], [4.691, 6.412, 8.673], [4.896, 8.234, 6.299], [1.028, 10.364, 6.826], [2.549, 1.461, 9.324], [2.438, 5.925, 10.083], [1.266, 7.469, 5.855], [2.065, 1.481, 6.913], [5.768, 0.374, 1.861], [6.806, 1.554, 11.213], [4.134, 0.111, 10.886], [9.425, 3.516, 6.645], [9.73, 1.961, 3.822], [8.705, 7.878, 9.94], [6.455, 2.508, 3.77], [5.805, 8.871, 3.798], [8.274, 4.152, 0.295], [8.786, 9.856, 8.055], [10.419, 8.043, 7.017], [8.624, 4.349, 3.898], [8.195, 9.052, 5.088], [2.093, 5.653, 3.875], [0.806, 8.159, 3.229], [0.378, 8.581, 9.228], [3.164, 10.128, 3.275], [8.688, 3.469, 9.354], [10.656, 11.198, 2.327], [10.752, 5.406, 9.886], [1.787, 1.469, 0.472], [8.806, 0.939, 9.543], [5.087, 9.573, 1.11], [4.033, 2.725, 5.382], [3.808, 10.187, 8.126], [0.69, 7.246, 0.577], [6.007, 4.396, 10.379], [3.707, 3.842, 8.57], [2.609, 8.751, 10.787], [10.814, 10.087, 4.563], [7.396, 0.791, 6.694], [0.182, 5.197, 7.361], [11.27, 2.72, 8.817], [7.047, 6.381, 4.757], [6.565, 3.706, 5.888], [10.992, 5.179, 4.607], [9.011, 8.75, 2.267], [7.174, 7.861, 7.251], [6.052, 11.359, 9.329], [4.747, 1.563, 7.523], [0.518, 11.217, 10.113], [3.285, 7.504, 1.782], [4.986, 6.418, 0.028]], "Ta": [[6.595, 8.033, 5.367], [6.789, 4.476, 4.19], [8.539, 2.341, 10.916], [0.981, 5.648, 5.778], [9.172, 9.924, 3.713], [5.958, 11.245, 11.267], [0.857, 5.594, 10.925], [1.676, 6.846, 2.298], [8.854, 7.803, 8.074], [8.629, 8.591, 0.325], [3.373, 4.168, 4.305], [6.796, 5.289, 0.515], [4.243, 4.948, 9.928], [2.151, 3.162, 1.151], [0.863, 1.722, 10.108], [10.033, 4.315, 8.365], [4.347, 8.179, 8.118], [10.08, 3.509, 4.913], [0.802, 8.634, 7.384], [10.433, 1.608, 2.061], [0.76, 9.516, 10.936], [4.95, 10.411, 3.13], [4.189, 0.361, 8.92], [0.683, 0.795, 5.966], [8.778, 0.245, 7.816], [4.243, 8.211, 0.099]], "Zr": [[1.056, 10.21, 3.158], [5.906, 1.753, 5.733]]}}, "run_times": ["melt and quench on the learned potential PET-MAD-S 1.6 (with VASP's single points, to correct its pressure), 6 runs (101 to 102 atoms): 5,236 to 9,577 s each on 4 vCPUs (AMD EPYC).", "r²SCAN+rVV10 relaxation in VASP, 6 runs (101 to 102 atoms): 679 to 5,922 s each on 16 vCPUs (AMD EPYC, Intel Xeon).", "r²SCAN response to a field in VASP, 4 runs (101 to 102 atoms): 2,133 to 4,031 s each on 16 vCPUs (AMD EPYC).", "r²SCAN response to a field in VASP (again, by damped steps, as the Born charges had missed their sum rule) (102 atoms): 4,583 s on 16 vCPUs (AMD EPYC).", "r²SCAN+rVV10 force constants in VASP, 4 runs (101 to 102 atoms): 1,096 to 1,395 s each on 16 vCPUs (AMD EPYC, Intel Xeon).", "r²SCAN+rVV10 elastic constants in VASP, 5 runs (101 to 102 atoms): 1,713 to 3,175 s each on 16 vCPUs (AMD EPYC).", "HSE06 levels in VASP, 4 runs (101 to 102 atoms): 294 to 849 s each on 16 vCPUs (AMD EPYC, Intel Xeon).", "r²SCAN optical spectrum in VASP, 4 runs (101 to 102 atoms): 775 to 1,277 s each on 16 vCPUs (AMD EPYC).", "r²SCAN+rVV10 elastic constants in VASP, with no result: 2,325 s on 16 vCPUs (AMD EPYC)."]}